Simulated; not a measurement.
{"formula": "GaZr2(PO4)3", "space_group": "R-3c", "property": "vacancy", "of": {"defect": "O vacancy", "charge": 0}, "method": {"name": "r²SCAN supercell, relaxed in a fixed cell", "program": "dft", "known_error": "In 25 pure metals the vacancy's energy was 0.3 eV from the measured one on average and up to 1.1 eV off, and O's in twelve oxides 0.8 eV and up to 1.9; no alloy or metallic compound was checked, and of magnetic compounds only two oxides, whose O vacancies were 0.3 and 0.9 eV too high."}, "notes": ["Only the neutral defect was calculated, though in a crystal with a gap a charged one may cost less.", "An element's sites are numbered in the order in which the structure lists them.", "The remaining notes are on the crystal's structure and ground state.", "The gap in r²SCAN is typically 20 to 30% too narrow, by our tests."], "structure": {"cell": {"a": 8.8, "c": 23.79}, "sites": [["Ga", "6b", 0, 0, 0], ["Zr", "12c", 0, 0, 0.1486], ["P", "18e", 0.2879, 0, 0.25], ["O", "36f", 0.0255, 0.1977, 0.906], ["O", "36f", 0.0357, 0.2077, 0.1981]], "relaxed_in": "r²SCAN", "starting_structure": "a calculated one from the Materials Project"}, "values": {"formation_energy_with_its_atom_put_in_its_element_eV": null, "element_as": null, "change_of_net_moment_muB": null}, "ground_state": {"method": "r²SCAN", "program": "dft", "energy_above_hull_meV_per_atom": 44, "magnetic_order": "none"}, "notes_on_the_results": {"notes": ["Its energy isn't settled. Of the 75 atoms over 5.0 Å away, it moves 1 by more than the 0.5 Å that is allowed. The largest such move is Ga's 0.60 Å, so the supercell may be too small for it, or the crystal unstable. In a supercell of 108 atoms that repeats every 9.4 Å, the calculation gave 4.82 eV for the vacancy on O2, against O₂ molecules. The vacancy is set against the supercell relaxed without it, which lies 0.09 eV under the undistorted crystal. A lone vacancy's energy in this crystal may be very different, so nothing here counts as a value. A learned potential (PET-OMat) gave DFT its first guess."]}, "run_times": {"this_property": ["The learned potential PET-OMat, relaxations of a supercell with a vacancy (107 atoms, 2 defect positions): 4.3 min on 16 vCPUs (AMD EPYC).", "r²SCAN relaxation in a fixed cell, 5 runs (6 k-points): from 43 s (107 atoms, 9 steps) to 77 s (108 atoms, 8 steps) on 16 vCPUs, summing to 4.5 min.", "r²SCAN single point, 13 runs: from 20 s to 68 s (both of those: 107 atoms, 9 k-points) on 16 vCPUs, summing to 8.6 min.", "r²SCAN single point, 2 runs (36 atoms): 16 s (3×3×3 k-mesh) and 23 s (18 k-points) on 4 vCPUs (Intel Xeon).", "Together these used 4.7 vCPU-hours.", "Its runs, timed or not, include those on the perfect crystal, but not any shared ones behind its element's energy."]}}